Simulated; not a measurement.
{"formula": "Sc2CuAuSn2", "space_group": "Pm", "property": "Mössbauer parameters", "of": {"nucleus": "119Sn"}, "method": {"name": "r²SCAN", "program": "dft", "known_error": "In our tests its isomer shifts missed 27 measured ones by 0.12 mm/s on average, and its splittings were typically a quarter off, and too large for tin(II)."}, "notes": ["The parameters are for atoms at rest. Velocities are for the γ ray of 23.87 keV. The splitting has the sign of eQVzz, for the excited level's tabulated quadrupole moment Q of −132 mb (Stone, IAEA, INDC(NDS)-0833, 2021). A site's number counts its element's sites in the structure's order.", "The isomer shift is against CaSnO₃ or SnO₂, from the density at the nucleus by a straight line that is fitted to the measured shifts of 27 sites. How well it ranks similar crystals hasn't been tested.", "Spin–orbit coupling is left out, which can move the gradients at and beside Au and Sn. In our tests it moved some heavy elements' by next to nothing, and Bi's in Bi₂Se₃ by over half.", "Where the asymmetry is near 1, the signs and Vzz's axis say little."], "values": {"sites": {"Sn1": {"isomer_shift_mm_per_s": 1.62, "quadrupole_splitting_mm_per_s": 0.17, "Vzz_1e21_V_per_m2": -2.0, "asymmetry": 0.13, "Vzz_axis": "towards a neighbouring Cu"}, "Sn2": {"isomer_shift_mm_per_s": 1.62, "quadrupole_splitting_mm_per_s": -0.26, "Vzz_1e21_V_per_m2": 3.05, "asymmetry": 0.3, "Vzz_axis": "towards a neighbouring Au"}, "Sn3": {"isomer_shift_mm_per_s": 1.62, "quadrupole_splitting_mm_per_s": 0.33, "Vzz_1e21_V_per_m2": -3.82, "asymmetry": 0.57, "Vzz_axis": "at 26° to its shortest bond (to Cu)"}, "Sn4": {"isomer_shift_mm_per_s": 1.62, "quadrupole_splitting_mm_per_s": 0.25, "Vzz_1e21_V_per_m2": -2.71, "asymmetry": 0.88, "Vzz_axis": "at 29° to its shortest bond (to Cu)"}, "Sn5": {"isomer_shift_mm_per_s": 1.62, "quadrupole_splitting_mm_per_s": -0.29, "Vzz_1e21_V_per_m2": 3.39, "asymmetry": 0.54, "Vzz_axis": "towards a neighbouring Au"}, "Sn6": {"isomer_shift_mm_per_s": 1.62, "quadrupole_splitting_mm_per_s": 0.24, "Vzz_1e21_V_per_m2": -2.83, "asymmetry": 0.44, "Vzz_axis": "along b"}, "Sn7": {"isomer_shift_mm_per_s": 1.63, "quadrupole_splitting_mm_per_s": -0.07, "Vzz_1e21_V_per_m2": 0.82, "asymmetry": 0.17, "Vzz_axis": "at 61° to its shortest bond (to Au)"}, "Sn8": {"isomer_shift_mm_per_s": 1.62, "quadrupole_splitting_mm_per_s": -0.31, "Vzz_1e21_V_per_m2": 3.77, "asymmetry": 0.1, "Vzz_axis": "towards a neighbouring Au"}}, "mean_isomer_shift_mm_per_s": 1.62}, "structure": {"cell": {"a": 7.773, "b": 4.477, "c": 14.86, "beta": 99.83}, "sites": [["Sc", "1a", 0, 0, 0], ["Sc", "1a", 0.2444, 0, 0.751], ["Sc", "1a", 0.493, 0, 0.5018], ["Sc", "1a", 0.7466, 0, 0.2443], ["Sc", "1b", 0.002, 0.5, 0.5025], ["Sc", "1b", 0.2451, 0.5, 0.2441], ["Sc", "1b", 0.4997, 0.5, 0.0022], ["Sc", "1b", 0.7552, 0.5, 0.7541], ["Cu", "1a", 0.1847, 0, 0.5646], ["Cu", "1a", 0.6868, 0, 0.0608], ["Cu", "1a", 0.9384, 0, 0.8148], ["Cu", "1b", 0.1852, 0.5, 0.0603], ["Au", "1a", 0.4332, 0, 0.3102], ["Au", "1b", 0.4364, 0.5, 0.814], ["Au", "1b", 0.6859, 0.5, 0.565], ["Au", "1b", 0.9356, 0.5, 0.3108], ["Sn", "1a", 0.1238, 0, 0.3808], ["Sn", "1a", 0.3709, 0, 0.1176], ["Sn", "1a", 0.6355, 0, 0.8791], ["Sn", "1a", 0.884, 0, 0.6309], ["Sn", "1b", 0.1162, 0.5, 0.8778], ["Sn", "1b", 0.3624, 0.5, 0.6236], ["Sn", "1b", 0.6228, 0.5, 0.375], ["Sn", "1b", 0.8719, 0.5, 0.118]], "relaxed_in": "r²SCAN", "starting_structure": "a calculated one from the Open Quantum Materials Database"}, "ground_state": {"method": "r²SCAN", "program": "dft", "energy_above_hull_meV_per_atom": 11, "magnetic_order": "none"}, "notes_on_the_results": {"notes": ["By Löwdin's projections, Sn3's valence shell holds 1.48 s and 3.42 p electrons, of which the p orbital along the axis of Vzz holds 1.17 electrons, and the two across it 1.13 each on average; Sn5's valence shell holds 1.48 s and 3.47 p electrons, of which the p orbital along the axis of Vzz holds 1.13 electrons, and the two across it 1.17 each on average; Sn8's valence shell holds 1.48 s and 3.47 p electrons, of which the p orbital along the axis of Vzz holds 1.12 electrons, and the two across it 1.17 each on average. These counts move charge from anions to cations, so they compare only between sites with like neighbours, and to about 0.03 electron. In our tests an imbalance of under 0.2 electron followed the gradient poorly. In a few test crystals an s electron was worth about +3.6 mm/s of shift, and a p electron −0.4."]}, "run_times": {"this_property": ["r²SCAN single point with electric field gradients, 2 runs (24 atoms): 2.8 min (210 k-points) and 4.3 min (336 k-points) on 16 vCPUs (Intel Xeon).", "r²SCAN single point (24 atoms, 210 k-points): 3.4 min on 16 vCPUs (Intel Xeon).", "Together these used 2.8 vCPU-hours."]}}